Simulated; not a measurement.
{"formula": "Nb2N", "space_group": "Pnnm", "property": "relaxed structure and formation energy", "method": {"name": "r²SCAN", "program": "dft", "known_error": "On compounds other than oxides and halides in our tests, it missed measured formation enthalpies by 0.06 eV per atom and volumes by 1.6% on average. Its competing phases and elements may have used any of our builds. Put on one zero, their energies agreed within 0.13 meV per atom in nine of ten, but about one magnetic run in fifty ended in another state."}, "notes": ["A learned potential took the relaxation's first steps, and DFT finished it. No distortion of lower symmetry was looked for, except any that an order of spins or orbitals brings, so the crystal may be unstable against one.", "The hull is built from a list of measured and predicted phases of these elements, in the same method. Most of those were relaxed by a learned potential and then loosely by DFT, which in a few left the potential's cell as it was.", "In our tests the cohesive energies of 22 transition metals missed by 0.4 eV per atom on average, and a compound carries its elements' errors in proportion.", "The states at the Fermi level are averaged over about 0.1 eV.", "The formation energy is relative to bcc Nb and N₂ molecules."], "structure": {"cell": {"a": 4.916, "b": 5.42, "c": 3.031}, "sites": [["Nb", "4g", 0.2413, 0.3382, 0], ["N", "2a", 0, 0, 0]], "relaxed_in": "r²SCAN", "before_relaxation": {"source": "a calculated one from the Open Quantum Materials Database", "space_group": "Pnnm", "cell": {"a": 4.929, "b": 5.439, "c": 3.058}, "sites": [["Nb", "4g", 0.2427, 0.339, 0], ["N", "2a", 0, 0, 0]]}}, "values": {"formation_energy_eV_per_atom": -1.016, "energy_above_hull_meV_per_atom": 37, "cohesive_energy_eV_per_atom": 6.9, "band_gap_eV": 0.0, "states_at_fermi_level_per_eV_per_atom": 0.45, "unenhanced_sommerfeld_coefficient_mJ_per_K2_per_mol_of_atoms": 1.07, "density_g_per_cm3": 8.22, "volume_Å3_per_atom": 13.46, "magnetic_order": "none", "dimensions_of_bonding": 3, "is_polar": false, "nearest_neighbours_Å": {"Nb–N": 2.16}, "neighbours": {"Nb": "3 N (2 at 2.16 and 1 at 2.18 Å) and 12 Nb at 2.95 to 3.11 Å", "N": "6 Nb (4 at 2.16 and 2 at 2.18 Å) [NNb₆ octahedron]"}, "lowest_mixture_of_other_formulas": [{"formula": "NbN", "space_group": "P-62m", "share_of_atoms": 0.571, "formation_energy_eV_per_atom": -1.338, "structure_is_by_analogy": true}, {"formula": "Nb8N", "space_group": "P4_2/mnm", "share_of_atoms": 0.429, "formation_energy_eV_per_atom": -0.325, "structure_is_by_analogy": true}], "energy_above_that_mixture_meV_per_atom": -112}, "measured": ["Measured on Nb2N (phase not stated): band gap 0 eV (a metal, no gap).", "Measured on Nb2N (hexagonal, P63/mmc): band gap 0 eV (a metal, no gap).", "Measured on Nb2N (phase not stated): density 8.08 g/cm³.", "Measured on Nb2N (hexagonal close-packed, P63/mmc): density 8.08 g/cm³ (pycnometry).", "Measured on Nb2N (phase not stated): formation enthalpy -61.1 kcal/mol, or -0.883 eV/atom (298 K).", "Measured on Nb2N (phase not stated): formation enthalpy -61.1 kcal/mol (298 K).", "Measured on Nb2N (phase not stated): formation enthalpy -256 kJ/mol."], "notes_on_the_results": {"notes": ["Through its 3 N, Nb shares an edge with 1 Nb, and corners with 13 Nb (Nb–N–Nb 89 to 180°).", "The crystal lies 37 meV per atom above another structure of this formula, one from the Materials Project in space group P-31m. That structure has a formation energy of −1.052 eV per atom and 13.5 Å³ per atom, and is listed with 9 atoms in its primitive cell. On its own mesh of k-points, that structure's gap is zero in r²SCAN.", "No lower state came from starting with parallel spins."]}, "run_times": {"relaxation_and_ground_state": ["The learned potential PET-MAD, first guess at the structure, which DFT may not use (6 atoms): 13 s on 4 vCPUs (Intel Xeon).", "r²SCAN single point, 5 runs (6 atoms): from 9 s (400 k-points, spin-polarised, light settings) to 14 s (1,092 k-points) on 4 vCPUs (AMD EPYC), summing to 53 s.", "r²SCAN relaxation (6 atoms, 450 k-points, 5 steps): 15 s on 4 vCPUs (AMD EPYC).", "r²SCAN relaxation (6 atoms, 1,092 k-points, 5 steps): 10 s on 16 vCPUs (AMD EPYC).", "r²SCAN single point with band energies (6 atoms, 540 k-points, bands at 435 k-points): 6 s on 16 vCPUs (AMD EPYC).", "Together these used 9.7 vCPU-minutes."]}}